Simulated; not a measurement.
{"formula": "NaF", "space_group": "Fm-3m", "property": "the elastic constants, and the bulk, shear and Young's moduli", "method": {"name": "small strains, starting from the crystal as relaxed in SCAN", "program": "VASP 6.6.1", "run_in": "SCAN", "as_run": ["VASP left the PAW compensation charge out of the functional (LNOAUGXC), except in each run's rough start in PBEsol.", "The strained cells have a finer grid for the orbitals than the relaxation had (PREC = Accurate).", "VASP strained the relaxed crystal, in SCAN."], "in_general": "The cell is strained slightly along each independent direction, its atoms are relaxed, and the elastic constants are read from the stresses, in the ground state's own method and magnetic order. The moduli are Hill's means for a dense polycrystal at 0 K. They say how a perfect crystal gives at first, and nothing of when it yields or breaks. Our DFT code, VASP or ABINIT gives the forces and stresses, and our own scripts fit the constants to them. Outside our DFT code they also relax the atoms, and they correct VASP's stress for its cutoff."}, "notes": ["VASP strained the relaxed crystal, in SCAN."], "values": {"bulk_modulus_in_GPa": 57, "shear_modulus_in_GPa": 36, "Young's_modulus_in_GPa": 90}, "structure": {"cell": {"a": 4.543}, "sites": [["Na", "4a", 0, 0, 0], ["F", "4b", 0.5, 0.5, 0.5]], "relaxed_in": "SCAN", "starting_structure": "a measured one from the Crystallography Open Database"}, "notes_on_the_results": {"notes": ["Elastic constants in GPa (atoms relaxed under strains of about 1%): C₁₁ = 127, C₁₂ = 22.8, C₄₄ = 28.7.", "A polycrystal, by Hill's mean: bulk modulus 57.4 GPa, shear modulus 36.5 GPa, Young's modulus 90.3 GPa, Poisson's ratio 0.24.", "VASP left the PAW compensation charge out of the functional (LNOAUGXC), except in each run's rough start in PBEsol. The crystal was first relaxed again with that setting, which made its volume 2.0% larger. This calculation doesn't test the error that LNOAUGXC itself brings.", "The strained cells have a finer grid for the orbitals than the relaxation had (PREC = Accurate).", "Each strained cell's stress is from a further run on its relaxed atoms, which was restarted until that stress changed by under 0.004 GPa."]}, "run_times": {"this_calculation": ["VASP, SCAN single point for the elastic constants, 4 runs (2 atoms): from 35 s (9×9×9 k-mesh) to 6.0 min (9×9×9 k-mesh, restarted until its stress was steady) on 4 vCPUs, summing to 13 min.", "The learned potential PET-OMat, finite-difference Hessian to precondition DFT's relaxation for the elastic constants, 3 runs (2 atoms): 1 to 14 s each on 4 vCPUs, summing to 17 s.", "VASP, SCAN relaxation for the elastic constants (2 atoms, 6×6×6 k-mesh, 2 steps): 68 s on 4 vCPUs (Intel Xeon).", "VASP, SCAN relaxation in a fixed cell for the elastic constants, 2 runs (2 atoms, 9×9×9 k-mesh, 1 step): 2.3 to 2.4 min each on 4 vCPUs.", "Together these used 76 vCPU-minutes."]}}